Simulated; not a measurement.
{"formula": "Cs2TeS4", "space_group": "C2/m", "property": "relaxed structure and formation energy", "method": {"name": "r²SCAN+rVV10", "program": "dft", "known_error": "On compounds with a large volume per atom in our tests, it missed measured formation enthalpies by 0.06 eV per atom and volumes by 1.7% on average. Its competing phases and elements may have used any of our builds. Put on one zero, their energies agreed within 0.13 meV per atom in nine of ten, but about one magnetic run in fifty ended in another state."}, "notes": ["A learned potential took the relaxation's first steps, and DFT finished it. No distortion of lower symmetry was looked for, except any that an order of spins or orbitals brings, so the crystal may be unstable against one.", "The values with spin–orbit coupling rest on a further run, with no atom moved. All the others leave it out.", "The hull is built from a list of measured and predicted phases of these elements, in the same method. Most of those were relaxed by a learned potential and then loosely by DFT, which in a few left the potential's cell as it was.", "The formation energy is relative to bcc Cs, trigonal Te and orthorhombic S₈.", "Our list of phases has no other structure of this formula, so none was compared.", "The gap in r²SCAN+rVV10 is typically 20 to 30% too narrow, by our tests."], "structure": {"cell": {"a": 11.503, "b": 8.327, "c": 5.068, "beta": 112.41}, "sites": [["Cs", "4i", 0.3216, 0, 0.6903], ["Te", "2a", 0, 0, 0], ["S", "8j", 0.0663, 0.2316, 0.7068]], "relaxed_in": "r²SCAN+rVV10", "before_relaxation": {"source": "a calculated one, made by putting other elements into a structure from the Materials Project or the Crystallography Open Database and relaxing it with the learned potential PET-OMat", "space_group": "C2/m", "cell": {"a": 11.666, "b": 8.599, "c": 5.149, "beta": 109.65}, "sites": [["Cs", "4i", 0.3172, 0, 0.6895], ["Te", "2a", 0, 0, 0], ["S", "8j", 0.0594, 0.2295, 0.7011]]}}, "values": {"formation_energy_eV_per_atom": -0.788, "energy_above_hull_meV_per_atom": 3, "cohesive_energy_eV_per_atom": 3.13, "band_gap_eV": 1.62, "gap_is_direct": false, "least_direct_gap_eV": 1.85, "density_g_per_cm3": 3.86, "volume_Å3_per_atom": 32.06, "magnetic_order": "none", "formation_energy_with_spin_orbit_eV_per_atom": -0.787, "band_gap_with_spin_orbit_eV": 1.6, "least_direct_gap_with_spin_orbit_eV": 1.83, "dimensions_of_bonding": 3, "is_polar": false, "nearest_neighbours_Å": {"S–S": 2.07, "Te–S": 2.72, "Cs–S": 3.54}, "neighbours": {"Cs": "8 S at 3.54 to 3.60 Å and 1 Te at 4.01 Å [3 more Te at 4.54 to 4.64 Å]", "Te": "4 S at 2.72 Å and 2 Cs at 4.01 Å", "S": "1 S at 2.07 Å, 1 Te at 2.72 Å (S–S–Te 108°) and 4 Cs at 3.54 to 3.60 Å"}, "lowest_mixture_of_other_formulas": [{"formula": "Cs2TeS3", "space_group": "P2_1/c", "share_of_atoms": 0.571, "formation_energy_eV_per_atom": -0.92, "structure_is_from": "the Materials Project"}, {"formula": "CsTeS3", "space_group": "P2_1/c", "share_of_atoms": 0.238, "formation_energy_eV_per_atom": -0.564, "structure_is_by_analogy": true}, {"formula": "CsS3", "space_group": "P-1", "share_of_atoms": 0.191, "formation_energy_eV_per_atom": -0.687, "structure_is_from": "the Materials Project"}], "energy_above_that_mixture_meV_per_atom": 3}, "notes_on_the_results": {"notes": ["No moments survive from a start with parallel spins.", "The band gap is indirect, from a point near k = (0.76, 0.44, −0.3) to the zone-boundary point k = (1, 0, −0.5). The least direct gap lies at a point near k = (0.67, 0.43, −0.32). Here k is in the reciprocal axes of the conventional cell."]}, "run_times": {"relaxation_and_ground_state": ["The learned potential PET-MAD, first guess at the structure, which DFT may not use (7 atoms): 9 s on 4 vCPUs (AMD EPYC).", "r²SCAN+rVV10 single point (7 atoms, 36 k-points, spin-polarised): 3 s on one H100 GPU.", "r²SCAN+rVV10 single point (7 atoms, 192 k-points): 10 s on 16 vCPUs (Intel Xeon).", "r²SCAN+rVV10 single point (7 atoms, 32 k-points): 4 s on 4 vCPUs (Intel Xeon 6975P-C).", "r²SCAN+rVV10 relaxation (7 atoms, 36 k-points, 6 steps): 4 s on one H100 GPU.", "r²SCAN+rVV10 single point with band energies, 2 runs (7 atoms, 36 k-points): 4 s (bands at 34 k-points) and 10 s (bands at 80 k-points) on 16 vCPUs (Intel Xeon).", "r²SCAN+rVV10 single point with band energies (7 atoms, 36 k-points, bands at 55 k-points): 3 s on one H100 GPU.", "r²SCAN+rVV10+SOC single point with band energies (7 atoms, 32 k-points, bands at 15 k-points): 18 s on 4 vCPUs (Intel Xeon Platinum 8175M).", "Together these used 8.5 vCPU-minutes and 9 s of an H100."]}}